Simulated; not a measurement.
{"formula": "Ca2SiSe4", "space_group": "Pnma", "property": "surface energy and band edges", "of": {"face": "(0 1 0)", "termination": "half a plane of Ca, with Se at 0.34 Å beneath it as cut"}, "method": {"name": "r²SCAN+rVV10 on a slab", "program": "dft"}, "notes": ["The cut leaves half of one plane on each side, and a face that ends in a whole plane can have very different values.", "The cut breaks 10.9 Ca–Se (2.89 to 2.99 Å) bonds per nm², for the two new faces together.", "The slab is bare and stoichiometric. A learned potential (PET-OMat) chose its cut and starting positions, from which r²SCAN+rVV10 relaxed it.", "The remaining notes are on the crystal's structure and ground state.", "The gap in r²SCAN+rVV10 is typically 20 to 30% too narrow, by our tests."], "caution": "Some of these results are doubtful; see the notes after them.", "structure": {"cell": {"a": 14.038, "b": 8.527, "c": 6.521}, "sites": [["Ca", "4a", 0, 0, 0], ["Ca", "4c", 0.2275, 0.25, 0.4767], ["Si", "4c", 0.4074, 0.25, 0.9005], ["Se", "4c", 0.0586, 0.25, 0.7297], ["Se", "4c", 0.4085, 0.25, 0.2464], ["Se", "8d", 0.1702, 0.5399, 0.2606]], "relaxed_in": "r²SCAN+rVV10", "starting_structure": "a calculated one from the Materials Project", "slab": {"atoms": 56, "thickness_A": 17.1, "surface_cell": {"a": 6.52, "b": 14.04, "gamma": 90.0}}}, "values": {"surface_energy_J_per_m2": null, "ionisation_energy_eV": null, "electron_affinity_eV": null}, "ground_state": {"method": "r²SCAN+rVV10", "program": "dft", "energy_above_hull_meV_per_atom": 8, "magnetic_order": "none"}, "notes_on_the_results": {"notes": ["More than 3.5 Å below the face, neighbouring atoms move 0.5 Å against each other as the slab relaxes, so it may no longer be a piece of this crystal. So its figures are unreliable, and none is given as a value.", "The remaining notes are on the crystal's structure and ground state.", "Learned potentials relaxed some other structures of this formula and put them higher, and DFT didn't calculate them, so one may still be lower."], "on_the_method": {"known_error": "None applies, since it gives no value."}}, "run_times": {"this_property": ["The learned potential PET-OMat, first guess at the structure, which DFT may not use (28 atoms): 9 s on 4 vCPUs (AMD EPYC).", "The learned potential PET-OMat, screening and relaxations of candidate slabs, 3 runs (at most 128 atoms): from 86 s (1 face) to 6.8 min (13 faces) on 16 vCPUs, summing to 11 min.", "r²SCAN+rVV10 relaxation in a fixed cell, 2 runs (28 atoms, 6 k-points, cell with vacuum): 41 s (4 steps) and 78 s (5 steps) on 4 vCPUs.", "r²SCAN+rVV10 relaxation in a fixed cell, 7 runs (cell with vacuum): from 56 s (56 atoms, 6 k-points, 4 steps) to 9.3 min (168 atoms, 4 k-points, 6 steps) on 16 vCPUs (Intel Xeon), summing to 28 min.", "r²SCAN+rVV10 single point, 6 runs: from 24 s (28 atoms, 24 k-points) to 66 s (28 atoms, 12 k-points, cell with vacuum) on 4 vCPUs, summing to 5.2 min.", "r²SCAN+rVV10 single point, 11 runs: from 9 s (28 atoms, 24 k-points) to 6.4 min (168 atoms, 4 k-points, cell with vacuum) on 16 vCPUs, summing to 23 min.", "r²SCAN+rVV10 single point with band energies, 4 runs (cell with vacuum): from 2.8 min (56 atoms, 12 k-points, bands at 16 k-points) to 9.7 min (84 atoms, 10 k-points, bands at 14 k-points) on 16 vCPUs, summing to 25 min.", "r²SCAN+rVV10 single point with band energies (28 atoms, 18 k-points, bands at 1 k-point): 41 s on 4 vCPUs (Intel Xeon).", "HSE06 single point with band energies (28 atoms, 18 k-points, bands at 3 k-points): 63 s on 32 vCPUs (AMD EPYC).", "HSE06 single point, 3 runs (cell with vacuum): from 39 s (28 atoms, 4 k-points) to 2.3 min (56 atoms, 3 k-points) on 16 vCPUs, summing to 4.8 min.", "Together these used 26 vCPU-hours.", "These runs were for 5 cuts of its faces together."]}}